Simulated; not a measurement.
{"formula": "In2O3", "space_group": "Ia-3", "property": "point defect", "of": {"defect": "Li on In's site", "site": ["In", "24d", 0.2839, 0, 0.25]}, "method": {"name": "r²SCAN supercell at one k-point, searched from several starting structures in PBEsol, corrected for its size, and set against HSE06's band edges, with the energies of the states that are stable or nearly so from a larger supercell of 160 atoms", "program": "VASP 6.6.1, with our DFT code for the band edges and the permittivity, and pydefect 0.10.1 for the correction", "known_error": "This sort of defect wasn't checked systematically, but donors' levels deeper than 0.1 eV were 0.4 eV from measured ones on average, and anion vacancies' 0.6 eV; formation energies were 0.5 eV off for Schottky and Frenkel pairs, nearly all in halides, and a like calculation of neutral oxygen vacancies was 0.8 eV off; those tests had no larger supercell."}, "notes": ["O₂ is taken as no richer than at 1000 K and 1 bar, and all else is at 0 K.", "The remaining notes are on the crystal's structure and ground state.", "The gap of an oxide of Zn, Cd, In or tetravalent Sn in r²SCAN is often half the real one."], "caution": "Some of these results are doubtful; see the notes after them.", "values": {"host_band_gap_eV": 2.6, "stable_charges": null, "transition_levels": [{"charges": "0/-2", "above_valence_band_eV": 1.64, "below_conduction_band_eV": 0.96}], "formation_energy_with_fermi_level_at_valence_band_top_eV": {"0": 3.22, "-2": 6.5}, "formation_energy_with_fermi_level_in_mid_gap_eV": 3.22, "growth_for_these_energies": {"favours_the_defect": "most", "chemical_potentials_from_elements_at_0_K_eV": {"Li": -2.62, "In": -2.98}, "in_equilibrium_with": ["O₂ gas at 1000 K and 1 bar", "solid LiInO₂ from the Materials Project"]}}, "structure": {"cell": {"a": 10.158}, "sites": [["In", "8a", 0, 0, 0], ["In", "24d", 0.2839, 0, 0.25], ["O", "48e", 0.0954, 0.1402, 0.6321]], "relaxed_in": "r²SCAN", "starting_structure": "a measured one from the Crystallography Open Database"}, "ground_state": {"method": "r²SCAN", "program": "our DFT code", "energy_above_hull_meV_per_atom": 0, "magnetic_order": "none"}, "notes_on_the_results": {"notes": ["Charges from +4 to −2 were calculated, in a supercell of 80 atoms whose images lie 10.2 Å apart. There, at one mean-value k-point, away from Γ, VASP relaxed 88 defect structures with PBEsol, and then, with r²SCAN, the best at each charge that the defect held. A relaxation stops, often at its first step in the second functional, once it is predicted to gain under 4 meV more in the first or 8 meV in the second, and that gain is counted. One that runs out of steps may have up to 50 meV left. The size correction (after Kumagai and Oba) uses a static permittivity of 10.5. Each of two sites of In had its own search through the charges. The numbers here are for the site In2, on which the defect costs least in r²SCAN, to within 0.05 eV, at a charge of 0.", "Aligned by the mean electrostatic potential, HSE06's valence-band top lies 0.72 eV below r²SCAN's, and its conduction-band bottom 0.21 eV above r²SCAN's, whose gap is 1.66 eV with the supercell's settings. Unless it is said below, a deep level stays put while those edges move, so its depth changes by that edge's shift.", "With r²SCAN, VASP also relaxed the states that are stable or nearly so in a larger supercell, of 160 atoms whose images lie 14.4 Å apart, and corrected them likewise. That changed their energies by +0.10 eV at +3, +0.11 eV at +2, +0.05 eV at +1, 0.00 eV at 0, +0.01 eV at −1, +0.11 eV at −1 with the hole trapped and +0.03 eV at −2. The results include those changes, while the structures, the relaxation that follows a capture and any other state's energy are the first cell's. Counting from the valence-band top, the first cell alone gave (+3/+1) at 0.14 eV; (+1/0) at 1.22 eV; (0/−1) at 1.55 eV; (−1/−2) at 1.70 eV. Not all of that is settled.", "The level (0/−2) takes more than one electron at once, but there the charge −1 lies 0.01 eV higher with its hole self-trapped (and its self-interaction taken out), so near that a negative U isn't shown.", "At a charge of −2, it has 6 O at 2.09 to 2.35 Å, where In had 6 O at 2.14 to 2.23 Å. At a charge of 0, it has 6 O at 2.06 to 2.21 Å, where In had 6 O at 2.14 to 2.23 Å, and 2 O atoms have moved 0.7 Å off their sites, and two O have formed a bond of 1.53 Å. At a charge of +1, with one unpaired electron and 82% of the atoms' spin on two O, it has 6 O at 2.02 to 2.22 Å, where In had 6 O at 2.14 to 2.23 Å, and lies 0.4 Å off the site, and 2 O atoms have moved 0.8 Å off their sites, and two O have formed a bond of 1.38 Å. At a charge of +3, with one unpaired electron and 75% of the atoms' spin on four O, it has 6 O at 1.88 to 2.31 Å, where In had 6 O at 2.14 to 2.23 Å, and lies 0.6 Å off the site, and one O atom has moved 1.5 Å off its site, and two O have formed a bond of 1.42 Å.", "The following capture's numbers are only for information, and aren't settled, since the energy of one of its two charges isn't. At a charge of +1 the defect can capture an electron from the conduction-band bottom, which frees 1.42 eV. The atoms then move, by 2.9 amu^½ Å in mass-weighted distance, and give 1.12 eV to phonons, so the emission peaks at 0.31 eV. Of that relaxation, 0.26 eV is the correction for the cell's size, mostly for the ions' polarisation beyond it. The motion and its forces are only those within the cell. By the forces that set off that motion, the phonons' mean energy is 72 meV, and so the Huang–Rhys factor is 15. That makes the band 0.67 eV wide at half its height in the cold, and 0.71 eV at 300 K. The two states' parabolas cross 0.02 eV up, which is the classical barrier to capture without light. Any error in HSE06's gap passes into these energies.", "The levels on the other site are only for information, and are from r²SCAN's energies in the first supercell, counted from HSE06's valence-band top. On In1 it costs 0.45 eV more in mid-gap, and has (+2/+1) at 0.91 eV; (+1/−1) unsettled at 1.16 eV; (−1/−2) at 1.53 eV.", "At a charge of +1, but for the move of the valence-band top to HSE06's, holes are bound hardly more deeply than in the perfect crystal, if at all, and may lie on the host. So that charge isn't counted. The closed shell at a charge of +2 came out unstable beside a stable open one, from whose structure it wasn't started. So a lower form or spin of it may have been missed, and its energy and levels aren't settled. Whether a charge more positive than 0 is stable isn't known, since that turns on an energy that this method can't give.", "These numbers aren't settled, and are only for information. The charges that came out stable are +3, +1, 0 and −2. With the Fermi level at the valence-band top, the formation energy came out at 1.82 eV at a charge of +3, 2.08 eV at +2 and 2.05 eV at +1. Counted from the valence-band top, the runs put the level (+3/+1) at 0.11 eV and the level (+1/0) at 1.17 eV.", "With the Fermi level at the valence-band top, the formation energy is 4.88 eV at a charge of −1. By these runs that charge is never stable.", "This Li has no valence electron left to give once the defect's charge is −2, so at 0 the further holes are on the host's atoms. Only the nearest neighbours are listed, so longer bonds may be left out. An element's sites are numbered in the order in which the structure lists them. HSE06 often makes so wide a gap too narrow, by a few tenths of an eV or, in the widest, by over 2 eV, so levels may lie further from one edge or both than is given, and one just inside the true gap may be missed. The edges' error also passes into the formation energies of charged states, and of those with a shallow or localised carrier.", "This defect has no settled list of stable charges in r²SCAN, HSE06 or DD-RSH-CAM, so the functionals aren't compared on those, or on whether it has donor or acceptor levels. The one level that can be compared is (0/−2): r²SCAN and DD-RSH-CAM put it 63% and 69% of the way up their gaps, and differ by 6% of the gap. Levels that aren't settled in HSE06 or DD-RSH-CAM are left out of this comparison, and the functionals may differ more on those. These results aren't independent: each hybrid starts from r²SCAN's structures and spins and tries no other charge, and r²SCAN takes HSE06's band edges.", "Across a series of dopants on In's site in this crystal, r²SCAN and HSE06 mostly agree on the trend of the levels that both give as values. Among 13 dopants, 40 pairs of those levels have the same charges and lie at least 5% of the gap apart in some functional, and both put 38 of these pairs in the same order. That leaves out any level that one of them doesn't settle, on which they may agree less. On whether a dopant can turn positive, negative, both or neither anywhere in the gap, they agree for 12 of the 14 whose stable charges both give. DD-RSH-CAM has too few of those levels to be compared."]}, "run_times": {"this_property": ["Our DFT code, r²SCAN single point (40 atoms, 3×3×3 k-mesh): 7 s on 4 vCPUs (AMD EPYC).", "Our DFT code, HSE06 single point with band energies (40 atoms, 3×3×3 k-mesh, bands at 4 k-points): 1.7 min on 32 vCPUs (AMD EPYC).", "Our DFT code, r²SCAN single point with band energies (40 atoms, 32 k-points, bands at 4 k-points): 18 s on 4 vCPUs (AMD EPYC).", "Our DFT code, r²SCAN DFPT Γ-point phonons, permittivity and Born charges with their ground state (40 atoms, 3×3×3 k-mesh, further k-points of its own for the field's response): 2.6 min on 16 vCPUs (AMD EPYC).", "pydefect, finite-size charge corrections, 103 runs: 2 to 7 s each on 4 vCPUs, summing to 4.9 min.", "Its runs, timed or not, include those on the perfect crystal, and any on an element, but not those behind its hull of competing phases."]}}